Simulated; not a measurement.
{"formula": "Mn(SO4)2·2H2O", "space_group": "P-1", "property": "effective masses", "method": {"name": "r²SCAN+U+rVV10 without spin–orbit coupling or phonons, as the bare bands' conductivity masses, averaged over each edge's carriers at 300 K", "program": "The DFT code and BoltzTraP2 26.3.1"}, "notes": ["A carrier's mass is the harmonic mean over directions.", "The distance to the next band is the least at one k-point, among the states within 0.1 eV of the edge.", "A density-of-states mass is that of one band with both spins which would hold as many carriers.", "The moments are held in their order, which a real crystal may have lost at 300 K. Another order, even of nearly the same energy, can halve or double a heavy mass.", "Values are capped at 50 mₑ. A heavier mass is only rough, and the interpolation's noise can make it far too light.", "These masses can depend strongly on the U, and with the same U two codes differed by a quarter in one of our tests. Real carriers in such a crystal may hop as small polarons, which are left out.", "Coordinates of k are in the reciprocal axes of the conventional cell.", "The remaining notes are on the crystal's structure and ground state.", "In our tests on oxides, the gap in r²SCAN with a U missed measured ones by 0.5 eV on average, and was about as often too wide as too narrow.", "r²SCAN+U+rVV10 can choose the wrong magnetic order, or give one to a crystal that really has none."], "caution": "Some of these results are doubtful; see the notes after them.", "values": {"electron_mass_mₑ": 7.5, "electron_masses_by_direction_mₑ": {"at 6° from b": 4.8, "at 6° from the normal to the ab plane": 5.7, "at 3° from the normal to the bc plane": 49}, "electron_density_of_states_mass_mₑ": 6.5, "effective_density_of_conduction_states_at_300_K_per_cm3": 4.2e+20, "conduction_bottom_at": "zone-boundary point k = (0.5, 0.5, 0)", "distance_to_the_next_conduction_band_of_its_spin_eV": 0.0, "distance_to_the_conduction_bottom_of_the_other_spin_eV": 0.83, "hole_mass_mₑ": 9.4, "hole_masses_by_direction_mₑ": {"at 3° from a": 3.7, "at 14° from the normal to the ab plane": 34, "at 25° from b": "over 50"}, "hole_density_of_states_mass_mₑ": 7.9, "effective_density_of_valence_states_at_300_K_per_cm3": 5.6e+20, "valence_top_at": "zone-boundary point k = (0, 0.5, 0)", "distance_to_the_next_valence_band_of_its_spin_eV": 0.0, "distance_to_the_valence_top_of_the_other_spin_eV": 0.07}, "structure": {"cell": {"a": 5.369, "b": 7.218, "c": 9.688, "alpha": 68.57, "beta": 83.7, "gamma": 71.63}, "sites": [["Mn", "2i", 0.0171, 0.488, 0.2526], ["H", "2i", 0.2465, 0.1697, 0.9153], ["H", "2i", 0.2898, 0.1811, 0.7451], ["H", "2i", 0.2805, 0.1008, 0.3641], ["H", "2i", 0.4231, 0.2249, 0.2249], ["S", "2i", 0.1295, 0.7441, 0.4172], ["S", "2i", 0.1496, 0.7396, 0.9242], ["O", "2i", 0.1075, 0.1127, 0.0808], ["O", "2i", 0.1385, 0.1234, 0.609], ["O", "2i", 0.1566, 0.5665, 0.5668], ["O", "2i", 0.1835, 0.6495, 0.8022], ["O", "2i", 0.1823, 0.5507, 0.0669], ["O", "2i", 0.2117, 0.6291, 0.3076], ["O", "2i", 0.2714, 0.2602, 0.8118], ["O", "2i", 0.3253, 0.8456, 0.4102], ["O", "2i", 0.3081, 0.2396, 0.3108], ["O", "2i", 0.3694, 0.8212, 0.909]], "relaxed_in": "r²SCAN+U+rVV10 (U = 1.7 eV on Mn)", "starting_structure": "a calculated one from the Alexandria database"}, "ground_state": {"method": "r²SCAN+U+rVV10", "program": "dft", "energy_above_hull_meV_per_atom": 16, "magnetic_order": "ferromagnetic", "kind_of_order_is_decided_in_this_method": false}, "notes_on_the_results": {"notes": ["The conduction band comes within 0.02 eV of its bottom at the zone-boundary point k = (0, 0.5, 0) too.", "Holes, whose edge lies at the zone-boundary point k = (0, 0.5, 0): 3.70 mₑ at 3° from a, 33.7 at 14° from the normal to the ab plane and 54 at 25° from b, with a harmonic mean of 9.42. Their density-of-states mass, that of one band with both spins which would hold as many carriers as all their valleys do, is 7.95 mₑ. At the edge's own wavevector, the next band of its spin lies 0.02 eV lower. Among the states within 0.1 eV of the edge, that vertical distance falls to zero. The other spin's edge lies about 0.07 eV lower.", "The remaining notes are on the crystal's structure and ground state.", "The magnetic order is undecided, since the lowest states are too close to rank with confidence."], "on_the_method": {"known_error": "We have no test on magnets or on bands as narrow as its electrons' and holes', whose masses depend strongly on the functional and the U, and whose real carriers often hop as small polarons."}}, "run_times": {"this_property": ["r²SCAN+U+rVV10 single point with band energies, 6 runs (34 atoms, 160 k-points, spin-polarised): from 23 s (bands at 1 k-point) to 66 s (bands at 98 k-points) on 16 vCPUs (AMD EPYC), summing to 4.7 min.", "BoltzTraP2, band interpolation and Boltzmann transport (34 atoms, 19 bands, 375 irreducible k-points): 13 s on 4 vCPUs (AMD EPYC).", "Together these used 76 vCPU-minutes."]}}